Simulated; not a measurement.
{"formula": "InCrTaO6", "space_group": "P4_2nm", "property": "refractive index and optical absorption", "method": {"name": "r²SCAN+U by independent particles, moved to HSE06's gap, without excitons, local fields, phonons or spin–orbit coupling", "program": "dft", "known_error": "We have no test on magnets, and in our tests on 54 other crystals with direct gaps over 1.2 eV, it missed the refractive index measured below the gap by 3% on average."}, "notes": ["HSE06 can hold up moments and open a false gap in a compound that is really a metal, as many with one d electron or a mixed valence are.", "The onsets share the error of HSE06's gap. In our tests on 44 magnetic insulators of 3d metals, HSE06 missed the measured gap, mostly an edge of absorption, by 0.7 eV on average, and was usually too wide.", "Coordinates of k are in the reciprocal axes of the conventional cell.", "The remaining notes are on the crystal's structure and ground state.", "r²SCAN+U can choose the wrong magnetic order, or give one to a crystal that really has none."], "caution": "Some of these results are doubtful; see the notes after them.", "values": {"refractive_index_at_long_wavelengths": 2.39, "electronic_permittivity": 5.73, "refractive_index_at_589_nm": 2.77, "refractive_index_at_589_nm_by_polarisation": {"across c": 2.85, "along c": 2.6}, "birefringence_at_long_wavelengths": 0.107, "birefringence_at_589_nm": 0.255, "abbe_number": null, "onset_of_direct_absorption_at_1_per_μm_eV": 1.84, "onset_above_band_gap_eV": 0.02, "onset_of_direct_absorption_at_10_per_μm_eV": 2.37, "direct_absorption_at_589_nm_per_μm": 2.4, "efficiency_of_an_ideal_solar_cell_0.5_μm_thick_by_direct_absorption_percent": 24.5}, "structure": {"cell": {"a": 4.678, "c": 9.289}, "sites": [["In", "2a", 0, 0, 0], ["Cr", "2a", 0, 0, 0.3316], ["Ta", "2a", 0, 0, 0.6641], ["O", "4c", 0.1827, 0.1827, 0.4965], ["O", "4c", 0.2031, 0.2031, 0.1817], ["O", "4c", 0.215, 0.215, 0.8196]], "relaxed_in": "r²SCAN+U (U = 1 eV on Cr)", "starting_structure": "a calculated one from the Alexandria database"}, "ground_state": {"method": "r²SCAN+U", "program": "dft", "energy_above_hull_meV_per_atom": 90, "magnetic_order": "ferromagnetic"}, "notes_on_the_results": {"notes": ["Every transition is moved up by 1.33 eV, which makes the least direct gap 1.82 eV, as in HSE06. That is also its band gap.", "The transition across r²SCAN+U's least direct gap, at a point near k = (0, 0, 0.33), is weak: its Kane energy 2|p|²/m is 0.02 eV, as a mean over polarisations (0.04 across c and 0.00 along c). That is summed over the 2 transitions within about 0.03 eV of the lowest. The first transition at that point whose mean Kane energy is 1 eV or more lies 2.65 eV higher.", "Some polarisation reaches 1 per μm at 1.83 eV, and at 2.12 eV all of them do, a spread of 0.29 eV. By axis, it is first reached at 1.83 eV across c and 2.12 eV along c.", "Up to 9 eV, the mean ε₂, smoothed by 0.1 eV, has peaks of 5.0 at 2.7 eV and 8.3 at 7.2 eV.", "Light of 589 nm lies above the direct gap, so the index there is the real part of a complex one, which we haven't tested and which can change fast with the wavelength. The mean index rises by 0.2964 from 656 to 486 nm, for an Abbe number of 6.0, which doesn't count, since the crystal absorbs at or near those wavelengths.", "Sunlight (AM1.5G) offers 19.0 mA/cm² above the band gap of 1.82 eV, of which a film 500 nm thick on a mirror, with no reflection at its front, absorbs 17.5. With only the radiative loss of a perfect absorber with that gap, a film's efficiency would be 24.5%. That is as uncertain as the absorption near the edge.", "The shift exceeds the gap that it corrects, so the strength of the absorption near the edge is uncertain. Where that absorption is strong, the index is uncertain too, even at long wavelengths. In a magnet one shift for all transitions is crude, and those within an ion's own shell, which colour many such crystals, are missing.", "The remaining notes are on the crystal's structure and ground state.", "In our tests on oxides of tetravalent or pentavalent Cr, so narrow a gap in r²SCAN with a U was typically a quarter of HSE06's. So it may be several times too narrow, though the only one that we could set against measurement was too wide."]}, "run_times": {"this_property": ["HSE06 single point with band energies (18 atoms, 75 k-points, bands at 5 k-points, spin-polarised): 52 s on 16 vCPUs (AMD EPYC).", "r²SCAN+U single point with independent-particle optics (18 atoms, 196 k-points, 98-point k-mesh for the optics, 146 bands, k·p interpolation between the k-points, spin-polarised): 2.7 min on 4 vCPUs (AMD EPYC).", "r²SCAN+U single point with independent-particle optics (18 atoms, 196 k-points, 1 k-point for the optics, 41 empty bands, spin-polarised): 1.9 min on 4 vCPUs (AMD EPYC).", "Together these used 32 vCPU-minutes."]}}